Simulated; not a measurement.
{"defect": "a vacancy of O", "passivant": "N", "place": "0.5 Å into the amorphous HfO₂ from interface 1, amorphous La₂O₃ under amorphous HfO₂", "stack": "amorphous La₂O₃ on amorphous HfO₂", "series": ["the passivants of one O vacancy (at O190, a vacancy of O) in a stack of amorphous La₂O₃ on amorphous HfO₂, by the passivant"], "model": "The clean cell has 210 atoms and is 11.0 × 11.0 Å in the plane. It repeats 13 Å of amorphous La₂O₃ and 12 Å of amorphous HfO₂, with no vacuum. The periodic stack has 13 Å of amorphous La₂O₃ and 12 Å of amorphous HfO₂, with two abrupt interfaces and no hydrogen. Both glasses were melted and quenched together, with walls to keep their cations from mixing, on the learned potential NEP89, and then annealed on the learned potential PET-MAD, while a restraint kept the layers from polarising along the normal. This one was chosen from 8 that r²SCAN relaxed, by their energies, gaps, built-in fields and odd coordinations. r²SCAN aged it by keeping whichever of 280 local disturbances lowered it, and relaxed its atoms and its period at a fixed area. It is one model of many possible local structures.", "method": "Plane-wave PAW DFT in our DFT code, with waves that fade out about a cutoff of 510 eV and end at 561, the one k-point (¼, ¼, ¼) and 0.01 eV of Gaussian smearing. The meta-GGA r²SCAN and the screened hybrid HSE06 each relaxed all the atoms, at a fixed lattice. The learned potential PET-MAD, which knows no charge, relaxed 40 starts of the bare defect and 46 with the passivant, and proposed their forms. Rough neutral single points, and then the relaxed states' orbitals, suggested which charges could be stable with the Fermi level between about -0.7 and 5.0 eV on HSE06's scale below. No charge past ±4 was tried, nor past ±2 in a cell that differs from the clean one only by an O atom or an added H. This case is an exception, as its search went on to +5. r²SCAN relaxed the likeliest forms, and any that were built by rule, with the charge +2, +1, 0, −1 or −2 when bare and +5, +4, +3, +2, +1, 0, −1, −2 or −3 with the passivant. In each charge that the bare defect or the passivated one held, it also relaxed any new form among the lowest two that another learned potential found from those forms and 32 or more distortions. For the bare and the passivated defect that search had two rounds, whose starts and forms are counted together, repeats included. The second had more and other distortions, and handed up to twice as many forms to r²SCAN. HSE06 relaxed the lowest of them, and further starts. Each charge's lowest state was then solved again with a free spin and a search for lower electronic states. A charge counts only if it stays at the defect, and its periodic images are removed by this study's own solution of Komsa and Pasquarello's model for layered dielectrics. The single points are only of the charges that HSE06 holds. So small a cell can't show a shallow level. A layer's band edges are calculated apart, in the same functional on a k-mesh, and lined up by the potential at its inner atoms. They are the bulk material's, and lack a thin layer's confinement, though a monolayer's are those of the lone sheet. A crystal's have r²SCAN's shift from spin–orbit coupling, which nothing else has, and a glass's lie in the tails of its bands. No energy has vibrations or temperature.", "known_errors": "Against 10 measured activation energies of H₂'s reaction with dangling bonds and of the H's loss, with zero-point terms, HSE06 was 0.35 eV off on average (16% of their size). That missed our marks, but beat predicting no change between like cases. The others' mean misses were: HISS 0.36 eV (17%), r²SCAN 0.39 eV (18%). At the Si and Ge of a channel, its barriers counted from H₂ in the gas were on average 0.33 eV too low (21%), and its energies to free an H atom 0.48 eV too high (18%). Some of the measured barriers count from H₂ dissolved in the oxide, which could move that first error by 0.1 eV (6%) either way. Those are all in Si, SiGe, SiC or SiO₂, and no other material's, passivant's or step's energy was checked. r²SCAN's anharmonic X–H stretches were on average 2.6% from 12 measured ones, some of them on free surfaces. That failed our check, as it did no better between like cases than predicting no change. Against 10 measured levels of dangling bonds at Si and SiC under SiO₂, HSE06 was 0.58 eV off on average (28% of the gap). That failed our check, as it did no better between like cases than predicting no change. On Si its +1/0 levels were on average 0.31 eV too low (28%), and its 0/−1 levels 0.13 eV too high (12%). On SiC those of a C adatom over a second-layer C, which may not be the measured centre, were 2.01 eV too high (62%). Against 46 measured levels of main-group defects in bulk crystals, placed in the middle of such stacks' channels, HSE06 gave a value for 43, and was 0.13 eV off on average (7% of the gap). That missed our marks, but beat predicting no change between like cases. Against 24 measured levels of transition metals placed likewise, HSE06 was 0.18 eV off on average (13% of the gap). That passed our check. Against 9 measured levels in insulators, which are less surely assigned, HSE06 gave a value for 7, and was 0.54 eV off on average (8% of the insulator's calculated gap), mostly too low. That missed our marks, but beat predicting no change between like cases. Against 36 measured valence offsets at insulators, HSE06 was 0.73 eV off on average (36% of their size), mostly too low. That missed our marks, but beat predicting no change between like cases. HSE06's isotropic hyperfine couplings were a median of 22% from 9 measured ones. That missed our marks, but beat predicting no change between like cases. A 4×4 k-mesh moved r²SCAN's formation energies of seven defects by up to 0.03 eV (about 1%) in a stack on Si that is 12 Å wide, and a Si vacancy's by 0.18 eV (about 5%) in one of 11 Å. The search for forms had one round unless the method says two, and it can miss a lower one, above all in a glass. After one round, a harder search put some charge over 0.1 eV lower in r²SCAN in 18 of 70 random defects, by 0.55 eV on average (19% of those formation energies) and up to 1.3. After two, a third round did so in 8 of 50 others, by 0.47 eV on average (23% of those formation energies) and up to 1.0. A state with fewer than two unpaired electrons had our DFT code's light search for lower electronic states, and its standard one lowered none of 180 such states. In 139 defects, VASP's r²SCAN levels on the same structures differed by 0.02 eV on average (0.8% of the first layer's HSE06 gap). In 73 cases drawn at random, a wider search from another seed found a passivated form over 0.1 eV lower in r²SCAN for 21, by up to 3.44 eV (74% of its binding energy). In 69 cases, VASP's r²SCAN binding energy on the same structures differed by 0.03 eV on average (0.5%).", "notes": ["Bare: No vacancy was annealed. An ionic glass can close up around an ionised one, so charge +2 may reach lower forms, which would raise its levels. In two bulk cells of amorphous IGZO, anneals gained 0.5 to 0.9 eV, though much of that may have been the glass's own ageing.", "Bare: A level within about 1 eV of an edge of amorphous HfO₂ may be that of a carrier which the glass traps by itself, beside the defect.", "With the passivant: In HSE06 these atoms have left their sites in the clean stack, by up to 3.0 Å: in charge +5, O69, O81 and O204; in charge +4, O69 and O204; in charge +3, O69; in charge +2 and +1, O81. The energies and levels of such a charge include that rearrangement.", "With the passivant: In charge +4 the atoms ended in different forms in HSE06 and r²SCAN, so part of their difference is one of structure.", "With the passivant: In HSE06's charge +5, +4 and +3 the stack has rebonded well beyond the defect, and an atom over 5 Å away has moved by over 1 Å. Its energy and levels include that rearrangement."], "conventions": "Edges, levels and orbitals count from each functional's own valence edge of amorphous La₂O₃, where that layer comes nearest to the bare defect. A built-in field makes that edge vary with depth, which moves any energy that changes the charge. A binding energy is what it takes to remove the passivant, and a reaction energy is negative where passivation gives energy off. An energy at an edge or at mid-gap has the Fermi level there in amorphous La₂O₃, and each defect in its lowest held charge. Atoms keep their numbers in the clean stack, added ones follow those, and z runs across the layers. Each near atom is at its periodic image nearest the defect, so a bond may cross the cell's edge. An IAO charge is an atom's charge in our DFT code's intrinsic atomic orbitals.", "band_edges_eV": {"HSE06": {"amorphous La₂O₃": {"valence": 0.0, "conduction": 4.72}, "amorphous HfO₂": {"valence": -0.68, "conduction": 4.87}}, "HISS": {"amorphous La₂O₃": {"valence": 0.0, "conduction": 5.35}, "amorphous HfO₂": {"valence": -0.84, "conduction": 5.52}}, "TASK": {"amorphous La₂O₃": {"valence": 0.0, "conduction": 4.85}, "amorphous HfO₂": {"valence": -0.67, "conduction": 4.64}}, "r²SCAN": {"amorphous La₂O₃": {"valence": 0.0, "conduction": 3.73}, "amorphous HfO₂": {"valence": -0.56, "conduction": 3.88}}}, "binding_energy_eV": {"against a free N atom": {"with both in charge +2": {"HSE06": 2.06, "HISS": 1.9, "r²SCAN": 2.13}, "with both in charge +1": {"HSE06": 4.44, "HISS": 4.33, "r²SCAN": 4.43}, "with both in charge 0": {"HSE06": 5.89, "HISS": 5.93, "r²SCAN": 6.13}, "with both in charge −1": {"HSE06": 8.75, "HISS": 8.75, "r²SCAN": 8.9}, "at mid-gap": {"HSE06": 4.36, "HISS": 3.64, "r²SCAN": 5.14}, "at the conduction edge": {"HSE06": 8.43, "HISS": 8.4, "r²SCAN": 8.9}}}, "reaction_energy_at_mid-gap_eV": {"exchanging atoms with N₂ molecules": {"HSE06": 0.55, "HISS": 1.05, "r²SCAN": -0.35}, "from NH₃, giving off 3/2 H₂": {"HSE06": 1.66, "HISS": 2.28, "r²SCAN": 0.64}}, "effect on the gap of amorphous La₂O₃": {"bare, it has a deep level in the gap; with the passivant, it has a deep level in the gap, though the search didn't reach charge +7, which may be lower": ["HSE06", "HISS", "TASK", "r²SCAN"]}, "lowest_held_charges_as_the_Fermi_level_rises_through_that_gap": {"bare": {"HSE06": ["+2", "+1", "0", "−1", "−2"], "HISS": ["+2", "+1", "0", "−1", "−2"], "TASK": ["+2", "+1", "0", "−1", "−2"], "r²SCAN": ["+2", "+1", "0", "−1"]}, "passivated": {"HSE06": ["+5", "+4", "+3", "+1", "−1"], "HISS": ["+5", "+4", "+3", "+1", "−1"], "TASK": ["+5", "+4", "−1"], "r²SCAN": ["+5", "+4", "−1"]}}, "charge_transition_levels_eV": {"bare": {"+2/+1": {"HSE06": 3.57, "HISS": 4.07, "TASK": 3.18, "r²SCAN": 2.86}, "+1/0": {"HSE06": 3.62, "HISS": 4.17, "TASK": 3.21, "r²SCAN": 3.0}, "0/−1": {"HSE06": 4.29, "HISS": 4.89, "TASK": 3.58, "r²SCAN": 3.5}, "−1/−2": {"HSE06": 4.41, "HISS": 5.0, "TASK": 3.96, "r²SCAN": 3.75}}, "passivated": {"+5/+4": {"HSE06": 1.26, "HISS": 1.63, "TASK": 0.43, "r²SCAN": 0.47}, "+4/+3": {"HSE06": 1.76, "HISS": 2.16, "TASK": 1.72, "r²SCAN": 1.14}, "+4/−1": {"HSE06": 1.79, "HISS": 2.28, "TASK": 0.92, "r²SCAN": 1.05}, "+3/+2, which are never the lowest together in HSE06": {"HSE06": 2.39, "HISS": 2.94, "TASK": 0.94, "r²SCAN": 1.53}, "+3/+1": {"HSE06": 1.79, "HISS": 2.29, "TASK": 0.75, "r²SCAN": 1.04}, "+2/+1, which are never the lowest together in HSE06": {"HSE06": 1.19, "HISS": 1.65, "TASK": 0.56, "r²SCAN": 0.55}, "+1/0, which are never the lowest together in HSE06": {"HSE06": 2.18, "HISS": 2.56, "TASK": 1.17, "r²SCAN": 1.3}, "+1/−1": {"HSE06": 1.8, "HISS": 2.32, "TASK": 0.68, "r²SCAN": 1.02}, "0/−1, which are never the lowest together in HSE06": {"HSE06": 1.42, "HISS": 2.08, "TASK": 0.2, "r²SCAN": 0.74}}}, "agreement_of_the_functionals": {"spread_of_the_binding_energy_at_mid-gap": "1.50 eV, or 34% of HSE06's binding energy", "all_give_the_reaction_with_the_elements_one_sign": false}, "bare_at_mid-gap_in_HSE06": [{"charge": "+2", "net_spin_moment_mu_B": 0, "atoms": [{"atom": "Hf107", "bonds_angstrom": {"O135": 2.09, "O165": 2.11, "O147": 2.113, "O179": 2.148, "O152": 2.167, "O140": 2.226, "O151": 2.261}, "iao_charge": 1.54, "iao_charge_in_the_clean_stack": 1.56}, {"atom": "Hf116", "bonds_angstrom": {"O81": 1.959, "O156": 2.056, "O80": 2.063, "O151": 2.133, "O85": 2.168, "O131": 2.187}, "iao_charge": 1.45, "iao_charge_in_the_clean_stack": 1.47}, {"atom": "La35", "bonds_angstrom": {"O64": 2.264, "O194": 2.379, "O169": 2.424, "O58": 2.428, "O62": 2.488, "O87": 2.677, "O81": 3.046}, "iao_charge": 1.13, "iao_charge_in_the_clean_stack": 1.14}, {"atom": "La26", "bonds_angstrom": {"O81": 2.384, "O40": 2.42, "O47": 2.451, "O62": 2.468, "O75": 2.581, "O65": 2.608, "O135": 2.672}, "iao_charge": 1.16, "iao_charge_in_the_clean_stack": 1.14}, {"atom": "La13", "bonds_angstrom": {"O204": 2.283, "O37": 2.381, "O76": 2.445, "O69": 2.504, "O38": 2.529, "O44": 2.676}, "iao_charge": 1.1, "iao_charge_in_the_clean_stack": 1.11}, {"atom": "O41", "bonds_angstrom": {"La25": 2.384, "La6": 2.509, "La31": 2.526, "La27": 2.621}, "bond_angles_degrees": [87.4, 98.2, 100.0, 105.8, 112.3, 149.2], "iao_charge": -0.77, "iao_charge_in_the_clean_stack": -0.76}, {"atom": "La14", "bonds_angstrom": {"O181": 2.283, "O57": 2.358, "O79": 2.365, "O76": 2.416, "O197": 2.458}, "iao_charge": 1.1, "iao_charge_in_the_clean_stack": 1.14}, {"atom": "O47", "bonds_angstrom": {"La21": 2.375, "La26": 2.451, "La2": 2.452, "La4": 2.696}, "bond_angles_degrees": [87.2, 96.8, 99.3, 102.2, 126.3, 137.1], "iao_charge": -0.76, "iao_charge_in_the_clean_stack": -0.78}], "distances_across_the_defect_angstrom": {"Hf107–Hf116": 3.87, "Hf116–La35": 3.92, "Hf116–La26": 4.17, "Hf107–La26": 4.2, "La35–La26": 4.36, "Hf107–La35": 4.52}, "new_bonds_angstrom": {"La26–O47": 2.45, "La27–O41": 2.62, "La35–O81": 3.05, "Hf107–O140": 2.23}, "broken_bonds_angstrom": {"La13–O41": 3.93, "La14–O47": 4.39, "La18–O37": 3.39, "Hf119–O140": 2.9}, "largest_move_of_a_host_atom_angstrom": {"within 5 Å": 1.43, "beyond": 0.85}, "included_correction_for_periodic_images_eV": 0.15}], "passivated_in_HSE06": [{"charge": "+5", "net_spin_moment_mu_B": 0, "atoms": [{"atom": "N211", "bonds_angstrom": {"O81": 1.365, "O62": 1.39, "O166": 1.418, "Hf107": 2.426}, "bond_angles_degrees": [101.8, 104.8, 107.1, 108.6, 114.5, 118.5], "iao_charge": 0.32}, {"atom": "La3", "bonds_angstrom": {"O49": 2.271, "O37": 2.291, "O56": 2.338, "O156": 2.483, "O67": 2.715, "O69": 3.069}, "iao_charge": 1.13, "iao_charge_in_the_clean_stack": 1.1}, {"atom": "O38", "bonds_angstrom": {"La23": 2.368, "La10": 2.408, "La29": 2.429, "La13": 2.448}, "bond_angles_degrees": [95.7, 99.5, 100.3, 101.8, 118.0, 135.5], "iao_charge": -0.67, "iao_charge_in_the_clean_stack": -0.69}, {"atom": "O166", "bonds_angstrom": {"N211": 1.418, "Hf116": 2.419, "La26": 2.529, "La21": 2.818, "La32": 2.95}, "iao_charge": -0.51, "iao_charge_in_the_clean_stack": -0.71}, {"atom": "La4", "bonds_angstrom": {"O74": 2.335, "O37": 2.336, "O40": 2.475, "O47": 2.546, "O69": 2.572, "O79": 2.621}, "iao_charge": 1.12, "iao_charge_in_the_clean_stack": 1.1}, {"atom": "La9", "bonds_angstrom": {"O207": 2.341, "O53": 2.396, "O168": 2.431, "O48": 2.458, "O188": 2.464, "O209": 2.564}, "iao_charge": 1.15, "iao_charge_in_the_clean_stack": 1.11}, {"atom": "O52", "bonds_angstrom": {"La34": 2.403, "La36": 2.442, "La23": 2.491, "La33": 2.568}, "bond_angles_degrees": [92.9, 93.6, 95.2, 96.5, 119.2, 142.7], "iao_charge": -0.74, "iao_charge_in_the_clean_stack": -0.74}, {"atom": "La13", "bonds_angstrom": {"O37": 2.325, "O38": 2.448, "O204": 2.449, "O76": 2.486, "O44": 2.621, "O41": 2.651}, "iao_charge": 1.18, "iao_charge_in_the_clean_stack": 1.11}], "new_bonds_angstrom": {"La1–O50": 2.9, "La3–O69": 3.07, "La4–O79": 2.62, "La8–O66": 3.01, "La15–O71": 2.32, "La15–O80": 2.76, "La17–O200": 2.54, "La20–O68": 2.65, "La21–O166": 2.82, "La22–O193": 2.65, "La23–O52": 2.49, "La26–O47": 2.51, "La26–O166": 2.53, "La28–O61": 2.84, "La28–O204": 2.73, "La30–O69": 2.54, "La32–O69": 2.63, "La32–O147": 2.73, "La35–O81": 2.43, "La35–O206": 2.64, "O62–N211": 1.39, "O81–N211": 1.36, "Hf107–N211": 2.43, "Hf116–O166": 2.42, "O166–N211": 1.42}, "broken_bonds_angstrom": {"La3–O38": 3.78, "La3–O166": 4.21, "La4–O166": 4.46, "La9–O52": 3.4, "La13–O69": 4.85, "La14–O47": 4.52, "La15–O200": 3.45, "La17–O64": 3.88, "La18–O37": 3.93, "La18–O38": 3.33, "La20–O69": 4.79, "La22–O134": 3.19, "La23–O44": 3.17, "La26–O81": 4.16, "La28–O43": 4.0, "La28–O71": 4.04, "La28–O166": 5.98, "La30–O158": 3.46, "La30–O166": 5.07}, "largest_move_of_a_host_atom_angstrom": {"within 5 Å": 3.81, "beyond": 2.98}, "included_correction_for_periodic_images_eV": 0.33}, {"charge": "+4", "net_spin_moment_mu_B": 1, "atoms": [{"atom": "N211", "bonds_angstrom": {"O81": 1.309, "O62": 1.345, "Hf107": 2.327}, "bond_angles_degrees": [110.4, 123.0, 126.2], "iao_charge": 0.12}, {"atom": "La3", "bonds_angstrom": {"O49": 2.285, "O37": 2.296, "O56": 2.372, "O156": 2.48, "O67": 2.657}, "iao_charge": 1.14, "iao_charge_in_the_clean_stack": 1.1}, {"atom": "O38", "bonds_angstrom": {"La23": 2.357, "La10": 2.413, "La13": 2.467, "La29": 2.496}, "bond_angles_degrees": [96.5, 98.9, 100.4, 100.8, 114.7, 138.6], "iao_charge": -0.68, "iao_charge_in_the_clean_stack": -0.69}, {"atom": "O166", "bonds_angstrom": {"Hf116": 2.139, "La26": 2.449, "La21": 2.604, "La32": 2.679}, "bond_angles_degrees": [90.2, 90.8, 92.2, 92.6, 143.7, 170.5], "iao_charge": -0.78, "iao_charge_in_the_clean_stack": -0.71}, {"atom": "La4", "bonds_angstrom": {"O74": 2.325, "O37": 2.329, "O69": 2.432, "O40": 2.438, "O47": 2.473}, "iao_charge": 1.11, "iao_charge_in_the_clean_stack": 1.1}, {"atom": "La9", "bonds_angstrom": {"O207": 2.345, "O53": 2.396, "O168": 2.417, "O48": 2.455, "O188": 2.468, "O209": 2.567}, "iao_charge": 1.14, "iao_charge_in_the_clean_stack": 1.11}, {"atom": "O52", "bonds_angstrom": {"La34": 2.395, "La36": 2.42, "La23": 2.518, "La33": 2.568}, "bond_angles_degrees": [92.8, 93.2, 94.0, 97.3, 120.8, 140.8], "iao_charge": -0.74, "iao_charge_in_the_clean_stack": -0.74}, {"atom": "La13", "bonds_angstrom": {"O37": 2.307, "O204": 2.411, "O38": 2.467, "O76": 2.527, "O44": 2.561, "O41": 2.719}, "iao_charge": 1.17, "iao_charge_in_the_clean_stack": 1.11}], "new_bonds_angstrom": {"La8–O66": 3.07, "La15–O71": 2.27, "La15–O80": 2.73, "La17–O200": 2.56, "La20–O68": 2.61, "La21–O166": 2.6, "La22–O193": 2.93, "La23–O52": 2.52, "La26–O47": 2.58, "La26–O166": 2.45, "La28–O61": 2.79, "La28–O204": 2.8, "La30–O69": 2.5, "La32–O69": 2.77, "La32–O147": 2.87, "La35–O81": 2.48, "La35–O206": 2.64, "O62–N211": 1.35, "O81–N211": 1.31, "Hf107–N211": 2.33, "Hf116–O166": 2.14}, "broken_bonds_angstrom": {"La3–O38": 3.7, "La3–O166": 3.35, "La4–O166": 3.83, "La9–O52": 3.37, "La13–O69": 4.75, "La14–O47": 4.2, "La15–O200": 3.38, "La17–O64": 3.8, "La18–O37": 3.81, "La20–O69": 4.56, "La26–O81": 3.7, "La28–O43": 4.05, "La28–O71": 3.76, "La28–O166": 5.36, "La30–O158": 3.42, "La30–O166": 4.82}, "largest_move_of_a_host_atom_angstrom": {"within 5 Å": 3.1, "beyond": 2.77}, "hirshfeld_spins": {"N211": 0.51, "O81": 0.18, "O62": 0.16}, "hyperfine_couplings_MHz": [{"atom": "N211", "isotope": "N-14", "isotropic": 38.8, "principal_values": [1.3, 2.7, 112.5]}, {"atom": "O81", "isotope": "O-17", "isotropic": -19.1, "principal_values": [-82.5, 11.6, 13.7]}, {"atom": "O62", "isotope": "O-17", "isotropic": -16.9, "principal_values": [-72.4, 9.4, 12.3]}, {"atom": "Hf107", "isotope": "Hf-177", "isotropic": -13.3, "principal_values": [-15.2, -13.3, -11.4]}], "localised_orbitals": [{"eV": -0.11, "spin": "up", "filling": 1.0, "share_on_the_near_atoms": 0.92, "largest_shares": {"N211": 0.4, "O81": 0.2, "O62": 0.18}}, {"eV": 2.93, "spin": "down", "filling": 0.0, "share_on_the_near_atoms": 0.93, "largest_shares": {"N211": 0.43, "O81": 0.14, "O62": 0.13}}], "included_correction_for_periodic_images_eV": 0.13}, {"charge": "+3", "net_spin_moment_mu_B": 0, "atoms": [{"atom": "N211", "bonds_angstrom": {"O81": 1.394, "O62": 1.435, "Hf107": 2.2}, "bond_angles_degrees": [107.0, 122.5, 126.1], "iao_charge": -0.13}, {"atom": "La2", "bonds_angstrom": {"O47": 2.321, "O51": 2.329, "O68": 2.354, "O75": 2.385, "O79": 2.515}, "iao_charge": 1.05, "iao_charge_in_the_clean_stack": 1.05}, {"atom": "O40", "bonds_angstrom": {"La29": 2.351, "La4": 2.361, "La26": 2.365, "La30": 2.491}, "bond_angles_degrees": [95.3, 100.7, 102.1, 103.1, 114.1, 141.2], "iao_charge": -0.67, "iao_charge_in_the_clean_stack": -0.74}, {"atom": "La3", "bonds_angstrom": {"O37": 2.275, "O49": 2.346, "O56": 2.441, "O156": 2.481, "O67": 2.537}, "iao_charge": 1.14, "iao_charge_in_the_clean_stack": 1.1}, {"atom": "O38", "bonds_angstrom": {"La10": 2.382, "La23": 2.389, "La29": 2.41, "La13": 2.423}, "bond_angles_degrees": [96.2, 100.3, 101.2, 103.2, 106.5, 141.2], "iao_charge": -0.66, "iao_charge_in_the_clean_stack": -0.69}, {"atom": "O166", "bonds_angstrom": {"Hf116": 2.099, "La26": 2.435, "La21": 2.629, "La32": 2.765}, "bond_angles_degrees": [88.9, 89.6, 90.4, 91.4, 129.5, 178.2], "iao_charge": -0.76, "iao_charge_in_the_clean_stack": -0.71}, {"atom": "La4", "bonds_angstrom": {"O37": 2.328, "O74": 2.336, "O40": 2.361, "O69": 2.452, "O47": 2.503}, "iao_charge": 1.11, "iao_charge_in_the_clean_stack": 1.1}, {"atom": "La6", "bonds_angstrom": {"O207": 2.29, "O57": 2.413, "O76": 2.426, "O83": 2.459, "O41": 2.515, "O46": 2.911}, "iao_charge": 1.15, "iao_charge_in_the_clean_stack": 1.12}], "new_bonds_angstrom": {"La8–O66": 3.0, "La15–O71": 2.38, "La15–O80": 2.69, "La17–O200": 2.67, "La18–O77": 2.61, "La20–O68": 2.62, "La21–O166": 2.63, "La23–O52": 2.48, "La25–O54": 3.14, "La26–O47": 2.75, "La26–O166": 2.44, "La27–O41": 2.67, "La28–O61": 2.62, "La30–O69": 2.51, "La32–O69": 2.65, "La35–O81": 2.44, "La35–O206": 2.69, "O62–N211": 1.43, "O81–N211": 1.39, "Hf107–N211": 2.2, "Hf116–O166": 2.1}, "broken_bonds_angstrom": {"La2–O40": 3.39, "La3–O38": 3.45, "La3–O166": 3.16, "La4–O166": 3.52, "La6–O44": 3.52, "La9–O52": 3.41, "La10–O77": 3.3, "La13–O41": 3.9, "La13–O69": 4.86, "La14–O47": 4.17, "La15–O200": 3.24, "La17–O64": 3.39, "La18–O37": 4.03, "La18–O38": 3.44, "La20–O69": 4.53, "La26–O81": 3.38, "La28–O43": 4.12, "La28–O166": 5.36, "La30–O166": 4.75}, "largest_move_of_a_host_atom_angstrom": {"within 5 Å": 2.93, "beyond": 2.81}, "localised_orbitals": [{"eV": 0.61, "spin": "both", "filling": 1.0, "share_on_the_near_atoms": 0.93, "largest_shares": {"N211": 0.44, "O81": 0.2, "O62": 0.12}}], "included_correction_for_periodic_images_eV": 0.04}, {"charge": "+2", "net_spin_moment_mu_B": 1, "atoms": [{"atom": "N211", "bonds_angstrom": {"O81": 1.359, "Hf116": 2.166, "Hf107": 2.27, "La35": 2.763}, "bond_angles_degrees": [71.8, 109.2, 113.6, 114.2, 118.9, 119.3], "iao_charge": -0.31}, {"atom": "La13", "bonds_angstrom": {"O204": 2.278, "O37": 2.401, "O76": 2.427, "O69": 2.506, "O38": 2.51, "O44": 2.72}, "iao_charge": 1.1, "iao_charge_in_the_clean_stack": 1.11}, {"atom": "O41", "bonds_angstrom": {"La25": 2.379, "La6": 2.506, "La31": 2.526, "La27": 2.615}, "bond_angles_degrees": [87.8, 98.3, 99.9, 106.1, 111.6, 148.9], "iao_charge": -0.76, "iao_charge_in_the_clean_stack": -0.76}, {"atom": "La14", "bonds_angstrom": {"O181": 2.277, "O57": 2.356, "O79": 2.371, "O76": 2.413, "O197": 2.454}, "iao_charge": 1.1, "iao_charge_in_the_clean_stack": 1.14}, {"atom": "O47", "bonds_angstrom": {"La21": 2.368, "La2": 2.457, "La26": 2.463, "La4": 2.771}, "bond_angles_degrees": [86.1, 94.8, 98.8, 110.8, 123.5, 134.9], "iao_charge": -0.77, "iao_charge_in_the_clean_stack": -0.78}, {"atom": "La18", "bonds_angstrom": {"O51": 2.343, "O44": 2.357, "O181": 2.391, "O66": 2.399, "O56": 2.614, "O38": 3.046}, "iao_charge": 1.12, "iao_charge_in_the_clean_stack": 1.14}, {"atom": "O37", "bonds_angstrom": {"La3": 2.259, "La4": 2.338, "La13": 2.401}, "bond_angles_degrees": [103.9, 104.2, 105.4], "iao_charge": -0.7, "iao_charge_in_the_clean_stack": -0.7}], "new_bonds_angstrom": {"La26–O47": 2.46, "La27–O41": 2.61, "La35–O206": 2.95, "La35–N211": 2.76, "O81–N211": 1.36, "Hf107–N211": 2.27, "Hf116–N211": 2.17}, "broken_bonds_angstrom": {"La13–O41": 3.94, "La14–O47": 4.53, "La18–O37": 3.46}, "largest_move_of_a_host_atom_angstrom": {"within 5 Å": 1.32, "beyond": 0.87}, "hirshfeld_spins": {"N211": 0.57, "O81": 0.2}, "hyperfine_couplings_MHz": [{"atom": "N211", "isotope": "N-14", "isotropic": 30.2, "principal_values": [-5.8, -3.6, 100.1]}, {"atom": "O81", "isotope": "O-17", "isotropic": -20.5, "principal_values": [-92.5, 13.8, 17.3]}, {"atom": "La35", "isotope": "La-139", "isotropic": 64.8, "principal_values": [51.9, 52.8, 89.7]}, {"atom": "O151", "isotope": "O-17", "isotropic": -13.5, "principal_values": [-27.5, -6.6, -6.5]}], "localised_orbitals": [{"eV": -0.32, "spin": "down", "filling": 1.0, "share_on_the_near_atoms": 0.71, "largest_shares": {"N211": 0.34, "O81": 0.17}}, {"eV": 2.3, "spin": "down", "filling": 0.0, "share_on_the_near_atoms": 0.93, "largest_shares": {"N211": 0.52, "O81": 0.18}}], "included_correction_for_periodic_images_eV": 0.14}, {"charge": "+1", "net_spin_moment_mu_B": 0, "atoms": [{"atom": "N211", "bonds_angstrom": {"O81": 1.506, "Hf116": 2.097, "Hf107": 2.158, "La35": 2.536}, "bond_angles_degrees": [68.8, 105.8, 108.8, 117.7, 118.3, 124.2], "iao_charge": -0.52}, {"atom": "La13", "bonds_angstrom": {"O204": 2.283, "O37": 2.389, "O76": 2.438, "O69": 2.478, "O38": 2.515, "O44": 2.727}, "iao_charge": 1.09, "iao_charge_in_the_clean_stack": 1.11}, {"atom": "O41", "bonds_angstrom": {"La25": 2.381, "La6": 2.506, "La31": 2.528, "La27": 2.622}, "bond_angles_degrees": [87.7, 98.5, 99.8, 105.9, 112.1, 149.0], "iao_charge": -0.77, "iao_charge_in_the_clean_stack": -0.76}, {"atom": "La14", "bonds_angstrom": {"O181": 2.278, "O57": 2.359, "O79": 2.37, "O76": 2.412, "O197": 2.455}, "iao_charge": 1.09, "iao_charge_in_the_clean_stack": 1.14}, {"atom": "O47", "bonds_angstrom": {"La21": 2.374, "La2": 2.435, "La26": 2.497, "La4": 2.711}, "bond_angles_degrees": [87.7, 95.1, 99.0, 106.1, 124.7, 136.2], "iao_charge": -0.77, "iao_charge_in_the_clean_stack": -0.78}, {"atom": "La18", "bonds_angstrom": {"O51": 2.34, "O44": 2.368, "O181": 2.396, "O66": 2.418, "O56": 2.579, "O38": 3.027}, "iao_charge": 1.12, "iao_charge_in_the_clean_stack": 1.14}, {"atom": "O37", "bonds_angstrom": {"La3": 2.27, "La4": 2.346, "La13": 2.389}, "bond_angles_degrees": [103.4, 104.0, 105.4], "iao_charge": -0.71, "iao_charge_in_the_clean_stack": -0.7}], "new_bonds_angstrom": {"La26–O47": 2.5, "La27–O41": 2.62, "La35–O206": 3.06, "La35–N211": 2.54, "O81–N211": 1.51, "Hf107–N211": 2.16, "Hf116–N211": 2.1}, "broken_bonds_angstrom": {"La13–O41": 3.94, "La14–O47": 4.46, "La18–O37": 3.44}, "largest_move_of_a_host_atom_angstrom": {"within 5 Å": 1.3, "beyond": 0.87}, "localised_orbitals": [{"eV": -0.14, "spin": "both", "filling": 1.0, "share_on_the_near_atoms": 0.82, "largest_shares": {"N211": 0.44, "O81": 0.15}}, {"eV": 0.19, "spin": "both", "filling": 1.0, "share_on_the_near_atoms": 0.9, "largest_shares": {"N211": 0.51, "O81": 0.19}}], "included_correction_for_periodic_images_eV": 0.02}, {"charge": "0", "net_spin_moment_mu_B": 1, "atoms": [{"atom": "N211", "bonds_angstrom": {"Hf107": 2.097, "Hf116": 2.137, "La35": 2.462}, "bond_angles_degrees": [107.1, 117.8, 132.9], "iao_charge": -0.61}, {"atom": "La13", "bonds_angstrom": {"O204": 2.287, "O37": 2.377, "O69": 2.455, "O76": 2.468, "O38": 2.525, "O44": 2.703}, "iao_charge": 1.07, "iao_charge_in_the_clean_stack": 1.11}, {"atom": "O41", "bonds_angstrom": {"La25": 2.377, "La6": 2.508, "La31": 2.522, "La27": 2.647}, "bond_angles_degrees": [87.2, 98.3, 99.9, 106.1, 112.4, 149.1], "iao_charge": -0.77, "iao_charge_in_the_clean_stack": -0.76}, {"atom": "La14", "bonds_angstrom": {"O181": 2.286, "O57": 2.363, "O79": 2.366, "O76": 2.412, "O197": 2.459}, "iao_charge": 1.1, "iao_charge_in_the_clean_stack": 1.14}, {"atom": "O47", "bonds_angstrom": {"La2": 2.325, "La21": 2.376, "La26": 2.627, "La4": 2.685}, "bond_angles_degrees": [92.4, 93.0, 95.9, 98.0, 121.0, 143.0], "iao_charge": -0.76, "iao_charge_in_the_clean_stack": -0.78}, {"atom": "La18", "bonds_angstrom": {"O51": 2.336, "O44": 2.383, "O181": 2.401, "O66": 2.441, "O56": 2.564, "O38": 2.986}, "iao_charge": 1.12, "iao_charge_in_the_clean_stack": 1.14}, {"atom": "O37", "bonds_angstrom": {"La3": 2.272, "La4": 2.348, "La13": 2.377}, "bond_angles_degrees": [103.6, 103.8, 106.6], "iao_charge": -0.71, "iao_charge_in_the_clean_stack": -0.7}], "new_bonds_angstrom": {"La26–O47": 2.63, "La27–O41": 2.65, "La35–O206": 3.07, "La35–N211": 2.46, "Hf107–N211": 2.1, "Hf116–N211": 2.14}, "broken_bonds_angstrom": {"La13–O41": 3.91, "La14–O47": 4.16, "La18–O37": 3.39}, "largest_move_of_a_host_atom_angstrom": {"within 5 Å": 1.0, "beyond": 0.84}, "hirshfeld_spins": {"N211": 0.72}, "hyperfine_couplings_MHz": [{"atom": "N211", "isotope": "N-14", "isotropic": 20.2, "principal_values": [-16.8, -16.3, 93.6]}, {"atom": "O81", "isotope": "O-17", "isotropic": -14.7, "principal_values": [-39.8, -2.4, -2.0]}, {"atom": "O152", "isotope": "O-17", "isotropic": -21.8, "principal_values": [-34.3, -15.6, -15.4]}, {"atom": "Hf107", "isotope": "Hf-177", "isotropic": -20.8, "principal_values": [-23.2, -21.1, -18.1]}], "localised_orbitals": [{"eV": -0.15, "spin": "up", "filling": 1.0, "share_on_the_near_atoms": 0.49, "largest_shares": {"N211": 0.24, "O81": 0.12, "O47": 0.05, "O62": 0.04}}, {"eV": 0.08, "spin": "down", "filling": 1.0, "share_on_the_near_atoms": 0.85, "largest_shares": {"N211": 0.52}}, {"eV": 3.2, "spin": "down", "filling": 0.0, "share_on_the_near_atoms": 0.93, "largest_shares": {"N211": 0.59}}], "included_correction_for_periodic_images_eV": 0.0}, {"charge": "−1", "net_spin_moment_mu_B": 0, "atoms": [{"atom": "N211", "bonds_angstrom": {"Hf107": 1.999, "Hf116": 2.066, "La35": 2.336, "La26": 2.495}, "bond_angles_degrees": [101.5, 102.0, 105.4, 107.5, 118.7, 119.1], "iao_charge": -0.77}, {"atom": "La28", "bonds_angstrom": {"O49": 2.367, "O71": 2.433, "O166": 2.45, "O87": 2.514, "O69": 2.519, "O43": 2.651}, "iao_charge": 1.18, "iao_charge_in_the_clean_stack": 1.21}, {"atom": "O64", "bonds_angstrom": {"La21": 2.213, "La17": 2.347, "La35": 2.523, "La26": 2.617}, "bond_angles_degrees": [93.4, 93.4, 96.5, 99.9, 116.3, 144.8], "iao_charge": -0.67, "iao_charge_in_the_clean_stack": -0.69}, {"atom": "Hf92", "bonds_angstrom": {"O62": 1.923, "O200": 1.969, "O135": 2.086, "O42": 2.177, "O179": 2.223, "O134": 2.433}, "iao_charge": 1.47, "iao_charge_in_the_clean_stack": 1.51}, {"atom": "O194", "bonds_angstrom": {"Hf114": 2.049, "Hf106": 2.146, "Hf108": 2.368, "La35": 2.464}, "bond_angles_degrees": [97.6, 99.5, 102.6, 104.2, 113.6, 133.2], "iao_charge": -0.76, "iao_charge_in_the_clean_stack": -0.76}, {"atom": "Hf108", "bonds_angstrom": {"O206": 1.981, "O55": 2.054, "O163": 2.079, "O169": 2.121, "O149": 2.141, "O194": 2.368}, "iao_charge": 1.54, "iao_charge_in_the_clean_stack": 1.51}, {"atom": "O208", "bonds_angstrom": {"Hf117": 1.926, "Hf130": 2.037}, "bond_angles_degrees": [145.3], "iao_charge": -0.76, "iao_charge_in_the_clean_stack": -0.8}], "new_bonds_angstrom": {"La26–O64": 2.62, "La26–N211": 2.49, "La35–O80": 2.8, "La35–N211": 2.34, "Hf107–N211": 2.0, "Hf108–O194": 2.37, "Hf116–N211": 2.07, "Hf128–O206": 2.48}, "broken_bonds_angstrom": {"La28–O64": 3.9, "Hf92–O194": 3.66, "Hf108–O208": 2.85}, "largest_move_of_a_host_atom_angstrom": {"within 5 Å": 0.84, "beyond": 0.54}, "localised_orbitals": [{"eV": 0.0, "spin": "both", "filling": 1.0, "share_on_the_near_atoms": 0.74, "largest_shares": {"N211": 0.43}}, {"eV": 0.16, "spin": "both", "filling": 1.0, "share_on_the_near_atoms": 0.84, "largest_shares": {"N211": 0.51, "O151": 0.09}}], "included_correction_for_periodic_images_eV": 0.03, "near_atoms_angstrom": {"N211": [-0.49, -0.24, -0.24], "La35": [1.81, -0.15, -0.63], "Hf107": [-1.17, -1.12, 1.42], "Hf116": [-1.2, 1.65, -0.73], "O152": [0.53, -0.23, 2.55], "O80": [0.55, 2.16, -1.6], "O151": [-2.35, 1.11, 0.98], "O131": [0.46, 2.44, 1.39], "O62": [0.93, -2.46, -1.14], "La26": [-1.27, -1.59, -2.19], "O81": [-1.72, 0.8, -2.53], "O64": [0.96, -0.48, -2.98], "O135": [-1.57, -2.82, 0.05], "O194": [2.7, -1.39, 1.31], "O179": [0.22, -2.72, 2.0], "O169": [3.09, 1.2, 1.13], "Hf92": [0.26, -3.81, 0.06], "Hf130": [2.03, 2.15, 2.66], "Hf106": [1.86, -1.94, 3.21], "La21": [0.16, 1.31, -4.0], "La17": [2.16, -2.48, -3.28], "Hf114": [3.79, -2.88, 0.43], "O87": [4.53, 1.25, -1.16], "O55": [3.29, -0.46, 3.66], "Hf108": [4.52, -0.07, 2.06], "O42": [2.29, -4.44, 0.55], "O200": [0.09, -5.19, -1.34], "O206": [5.26, -1.43, 0.84], "O149": [-5.19, 1.46, 1.31], "O71": [2.11, 2.4, -4.58], "O166": [-4.65, 0.48, -3.21], "O208": [3.91, 2.38, 3.4], "O163": [-4.76, -0.13, 3.23], "O43": [3.82, -0.98, -4.2], "O134": [0.17, -5.47, 1.84], "La28": [4.2, 1.58, -3.63], "O49": [5.31, 3.68, -3.59], "Hf117": [4.98, 3.2, 4.77], "O69": [5.25, 1.11, -5.88]}}], "higher_forms_with_the_passivant": {"charge +4": {"r²SCAN": [{"eV_higher": 1.32, "net_spin_moment_mu_B": 1, "new_bonds_angstrom": {"La4–O79": 3.12, "La22–O193": 2.35, "La26–O47": 2.52, "La27–O41": 2.65, "La30–O87": 2.65, "La35–O61": 2.71, "La35–O80": 2.78, "O55–Hf130": 2.46, "O62–N211": 1.36, "Hf107–O140": 2.26, "Hf107–N211": 2.62, "Hf113–O208": 2.25, "O194–N211": 1.36}, "broken_bonds_angstrom": {"La13–O41": 3.83, "La14–O47": 4.23, "La17–O193": 3.58, "La22–O131": 3.15, "La22–O134": 3.38, "La30–O166": 3.2, "La32–O206": 3.43, "La35–O62": 3.33, "O87–Hf113": 3.96, "O88–Hf130": 3.3, "Hf92–O194": 3.28, "Hf119–O140": 2.9}}, {"eV_higher": 1.75, "net_spin_moment_mu_B": 1, "new_bonds_angstrom": {"La15–O71": 2.9, "La15–O80": 3.04, "La17–O200": 2.85, "La22–O193": 2.95, "La23–O52": 2.62, "La26–O47": 2.38, "La27–O41": 2.64, "La35–O206": 2.68, "O62–N211": 1.35, "O81–N211": 1.36, "Hf107–N211": 2.43, "Hf114–O210": 2.62}, "broken_bonds_angstrom": {"La9–O52": 3.33, "La13–O41": 3.79, "La14–O47": 4.51, "La15–O200": 3.21, "La17–O64": 3.18, "La18–O37": 3.43, "La28–O43": 3.27}}]}, "charge +3": {"r²SCAN": [{"eV_higher": 0.83, "net_spin_moment_mu_B": 0, "new_bonds_angstrom": {"La8–O66": 2.99, "La10–O43": 2.84, "La15–O71": 2.38, "La15–O80": 2.83, "La17–O200": 2.55, "La18–O77": 2.78, "La20–O68": 3.03, "La22–O193": 2.73, "La23–O52": 2.73, "La25–O54": 3.06, "La26–O47": 2.43, "La26–N211": 2.63, "La27–O41": 2.61, "La28–O61": 2.84, "La29–O75": 2.94, "La30–O69": 2.53, "La32–O147": 2.85, "La35–O81": 2.64, "La35–O206": 2.84, "O62–N211": 1.43, "O81–N211": 1.43, "Hf107–N211": 2.23}, "broken_bonds_angstrom": {"La2–O40": 3.36, "La3–O38": 3.77, "La8–O204": 3.64, "La13–O41": 3.95, "La13–O69": 4.52, "La14–O47": 4.65, "La15–O200": 3.3, "La17–O64": 3.38, "La18–O37": 4.1, "La18–O38": 3.54, "La22–O134": 3.21, "La26–O81": 3.27, "La28–O43": 4.51, "La28–O71": 3.23, "La30–O158": 3.49, "La30–O166": 3.23}}, {"eV_higher": 0.88, "net_spin_moment_mu_B": 0, "new_bonds_angstrom": {"La4–O79": 2.41, "La15–O71": 2.8, "La15–O80": 2.78, "La17–O47": 2.41, "La17–O200": 2.52, "La21–N211": 2.66, "La22–O193": 2.51, "La24–O70": 2.73, "La26–O47": 2.43, "La26–O200": 2.52, "La27–O207": 2.64, "La29–O75": 2.51, "La34–O41": 2.7, "La35–O206": 2.83, "La35–N211": 2.64, "O62–Hf107": 2.16, "O62–N211": 1.42, "O81–N211": 1.48, "Hf116–N211": 2.16}, "broken_bonds_angstrom": {"La3–O38": 3.43, "La4–O47": 4.61, "La7–O79": 3.65, "La14–O47": 5.34, "La15–O200": 3.69, "La17–O62": 4.17, "La17–O64": 3.23, "La17–O75": 3.29, "La18–O37": 3.34, "La22–O131": 3.16, "La22–O134": 3.24, "La23–O44": 3.24, "La28–O43": 3.17, "La34–O79": 4.24}}, {"eV_higher": 1.01, "net_spin_moment_mu_B": 0, "new_bonds_angstrom": {"La17–O200": 3.07, "La26–O47": 2.46, "La27–O41": 2.62, "La35–O206": 2.81, "O62–N211": 1.45, "O81–N211": 1.49, "Hf107–N211": 2.33, "Hf114–O210": 2.67}, "broken_bonds_angstrom": {"La13–O41": 3.86, "La14–O47": 4.5, "La18–O37": 3.43}}, {"eV_higher": 1.08, "net_spin_moment_mu_B": 0, "new_bonds_angstrom": {"La22–O193": 2.39, "La26–O47": 2.52, "La27–O41": 2.66, "La30–O87": 2.68, "La35–O61": 2.74, "La35–O80": 2.82, "La35–N211": 2.63, "O55–Hf130": 2.42, "O62–N211": 1.49, "Hf107–O140": 2.72, "Hf107–N211": 2.45, "Hf108–O174": 2.76, "Hf113–O208": 2.26, "O194–N211": 1.47}, "broken_bonds_angstrom": {"La13–O41": 3.82, "La14–O47": 4.22, "La17–O193": 3.66, "La22–O134": 3.28, "La30–O166": 3.22, "La32–O206": 3.37, "O82–Hf119": 2.85, "O87–Hf113": 3.89, "O88–Hf130": 3.33, "Hf92–O194": 2.91}}, {"eV_higher": 1.47, "net_spin_moment_mu_B": 2, "new_bonds_angstrom": {"La26–O47": 2.45, "La27–O41": 2.63, "La35–O206": 2.87, "La35–N211": 2.76, "O81–N211": 1.27, "Hf107–N211": 2.49, "Hf116–N211": 2.38}, "broken_bonds_angstrom": {"La13–O41": 3.87, "La14–O47": 4.56, "La18–O37": 3.44}}, {"eV_higher": 1.53, "net_spin_moment_mu_B": 2, "new_bonds_angstrom": {"La26–O47": 2.5, "La27–O41": 2.6, "La35–O206": 2.96, "La35–N211": 2.77, "Hf107–O140": 2.27, "Hf107–N211": 2.34, "Hf116–N211": 2.86, "O152–N211": 1.26}, "broken_bonds_angstrom": {"La13–O41": 3.85, "La14–O47": 4.28}}, {"eV_higher": 1.83, "net_spin_moment_mu_B": 0, "new_bonds_angstrom": {"La15–O80": 3.14, "La26–O47": 2.5, "La27–O41": 2.62, "La35–O206": 3.02, "La35–N211": 2.66, "Hf107–O140": 2.31, "Hf107–N211": 2.28, "O152–N211": 1.27}, "broken_bonds_angstrom": {"La13–O41": 3.84, "La14–O47": 4.27}}]}, "charge +2": {"r²SCAN": [{"eV_higher": 0.23, "net_spin_moment_mu_B": 1, "new_bonds_angstrom": {"La26–O47": 2.53, "La27–O41": 2.62, "La35–O206": 2.98, "La35–N211": 2.68, "Hf107–O140": 2.6, "Hf107–N211": 2.16, "Hf116–N211": 2.58, "O152–N211": 1.38}, "broken_bonds_angstrom": {"La13–O41": 3.86, "La14–O47": 4.26}}, {"eV_higher": 0.3, "net_spin_moment_mu_B": 1, "new_bonds_angstrom": {"La26–O47": 2.52, "La27–O41": 2.65, "La35–O206": 2.8, "La35–N211": 2.58, "O62–N211": 1.4, "Hf107–N211": 2.25, "Hf116–N211": 2.6}, "broken_bonds_angstrom": {"La13–O41": 3.83, "La14–O47": 4.21, "La18–O37": 3.38}}, {"eV_higher": 0.46, "net_spin_moment_mu_B": 1, "new_bonds_angstrom": {"La26–O47": 2.47, "La27–O41": 2.62, "La32–O81": 2.68, "La32–O147": 2.79, "La35–O206": 3.01, "La35–N211": 2.68, "O81–Hf107": 2.31, "Hf107–N211": 2.18, "Hf116–N211": 2.51, "O152–N211": 1.38}, "broken_bonds_angstrom": {"La13–O41": 3.91, "La14–O47": 4.49, "La18–O37": 3.41, "La21–O81": 3.87, "Hf107–O152": 2.86, "Hf124–O165": 2.88}}]}, "charge +1": {"r²SCAN": [{"eV_higher": 0.52, "net_spin_moment_mu_B": 0, "new_bonds_angstrom": {"La26–O47": 2.56, "La27–O41": 2.64, "La35–O206": 3.02, "La35–N211": 2.54, "Hf107–N211": 2.08, "Hf116–N211": 2.29, "O152–N211": 1.57}, "broken_bonds_angstrom": {"La13–O41": 3.87, "La14–O47": 4.25}}, {"eV_higher": 0.57, "net_spin_moment_mu_B": 0, "new_bonds_angstrom": {"La3–O81": 2.94, "La26–O47": 2.52, "La27–O41": 2.65, "La35–O206": 3.07, "La35–N211": 2.58, "O62–N211": 1.52, "Hf107–N211": 2.16, "Hf116–N211": 2.39}, "broken_bonds_angstrom": {"La13–O41": 3.89, "La14–O47": 4.13, "La18–O37": 3.41}}, {"eV_higher": 0.83, "net_spin_moment_mu_B": 0, "new_bonds_angstrom": {"La15–O80": 2.97, "La26–O47": 2.48, "La26–N211": 2.5, "La27–O41": 2.63, "La32–O147": 2.84, "La32–N211": 3.16, "La35–O81": 2.58, "O81–N211": 1.46, "Hf107–N211": 2.15, "Hf116–N211": 2.07}, "broken_bonds_angstrom": {"La13–O41": 3.9, "La14–O47": 4.4, "La18–O37": 3.38}}, {"eV_higher": 0.91, "net_spin_moment_mu_B": 0, "new_bonds_angstrom": {"La26–O64": 2.67, "La26–N211": 2.76, "La35–O80": 2.84, "Hf107–O140": 2.25, "Hf107–N211": 2.15, "Hf108–O194": 2.41, "Hf116–N211": 2.09, "Hf128–O206": 2.49, "O151–N211": 1.55}, "broken_bonds_angstrom": {"La28–O64": 3.89, "Hf92–O194": 3.67, "Hf116–O131": 2.92, "Hf130–O152": 3.01}}, {"eV_higher": 0.96, "net_spin_moment_mu_B": 2, "new_bonds_angstrom": {"La26–O47": 2.58, "La27–O41": 2.67, "La35–O206": 2.99, "La35–N211": 2.63, "Hf107–N211": 2.17, "Hf116–N211": 2.27}, "broken_bonds_angstrom": {"La13–O41": 3.85, "La14–O47": 4.2, "La18–O37": 3.35}}]}, "charge 0": {"HSE06": [{"eV_higher": 0.29, "net_spin_moment_mu_B": 1, "new_bonds_angstrom": {"La26–O64": 2.7, "La26–N211": 2.6, "La35–O80": 2.81, "La35–N211": 2.51, "Hf107–O140": 2.41, "Hf107–N211": 2.1, "Hf108–O194": 2.38, "Hf116–N211": 2.15, "Hf128–O206": 2.47}, "broken_bonds_angstrom": {"La28–O64": 3.86, "Hf92–O194": 3.68, "Hf130–O152": 2.96}}], "r²SCAN": [{"eV_higher": 0.19, "net_spin_moment_mu_B": 1, "new_bonds_angstrom": {"La26–O64": 2.69, "La26–N211": 2.61, "La35–O80": 2.81, "La35–N211": 2.52, "Hf107–O140": 2.46, "Hf107–N211": 2.09, "Hf108–O194": 2.38, "Hf116–N211": 2.14, "Hf128–O206": 2.47}, "broken_bonds_angstrom": {"La28–O64": 3.84, "Hf92–O194": 3.67, "Hf130–O152": 2.83}}]}, "charge −1": {"HSE06": [{"eV_higher": 0.04, "net_spin_moment_mu_B": 0, "new_bonds_angstrom": {"La3–O81": 3.09, "La26–O64": 2.62, "La26–N211": 2.48, "La35–O80": 2.89, "La35–N211": 2.35, "Hf107–N211": 2.0, "Hf116–N211": 2.06}, "broken_bonds_angstrom": {"La28–O64": 3.88, "Hf92–O194": 3.22}}], "r²SCAN": [{"eV_higher": 0.05, "net_spin_moment_mu_B": 0, "new_bonds_angstrom": {"La26–O64": 2.63, "La26–N211": 2.5, "La35–O80": 2.91, "La35–N211": 2.37, "Hf107–N211": 2.0, "Hf116–N211": 2.06}, "broken_bonds_angstrom": {"La28–O64": 3.86, "Hf92–O194": 3.15}}]}}, "charges_tried_and_not_held_with_the_passivant": {"r²SCAN": {"−2": "an electron lay in the stack's own empty states, wholly or in part", "−3": "an electron lay in the stack's own empty states, wholly or in part"}}, "run_times": ["r²SCAN relaxation in our DFT code (210 atoms): 86 s on 16 vCPUs (AMD EPYC).", "search of the defect's forms with the learned potential PET-MAD, 4 runs (209 to 210 atoms): 158 to 223 s each on 16 vCPUs (Intel Xeon).", "r²SCAN single point with a search for lower states in our DFT code (210 atoms): 409 s on 16 vCPUs (AMD EPYC).", "r²SCAN rough single points on the proposed forms in our DFT code, 4 runs (209 to 210 atoms): 224 to 483 s each on 16 vCPUs (AMD EPYC 9755, Intel Xeon).", "r²SCAN relaxation in our DFT code, 69 runs (209 to 210 atoms): 14 to 59 s each on one H100.", "relaxations with a learned potential, and not DFT, 22 runs (209 to 210 atoms): 6 to 18 s each on one shared H100.", "r²SCAN single point with a search for lower states in our DFT code, 14 runs (209 to 210 atoms): 16 to 32 s each on one H100.", "HSE06 relaxation in our DFT code (210 atoms): 26 s on one H200.", "HSE06 single point with a search for lower states in our DFT code (210 atoms): 53 s on one H200.", "HSE06 relaxation in our DFT code, 14 runs (209 to 210 atoms): 23 to 70 s each on one H100.", "HSE06 single point with a search for lower states in our DFT code, 12 runs (209 to 210 atoms): 53 to 83 s each on one H100.", "HISS single point with a search for lower states in our DFT code, 12 runs (209 to 210 atoms): 64 to 111 s each on one H100.", "HISS single point with a search for lower states in our DFT code (210 atoms): 81 s on one H200.", "TASK single point with a search for lower states in our DFT code, 12 runs (209 to 210 atoms): 16 to 34 s each on one H100.", "TASK single point with a search for lower states in our DFT code (210 atoms): 364 s on 16 vCPUs (AMD EPYC)."]}